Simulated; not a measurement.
{"formula": "Ba3ScPu2O9", "space_group": "P3m1", "property": "magnetic ground state among collinear orders", "method": {"name": "r²SCAN+U (U = 1 eV on Pu)", "program": "dft", "known_error": "Our tests don't give its error for the magnetic order of a compound of Np or Pu, and it can choose the wrong order, or give one to a crystal that really has none."}, "notes": ["The moments are spins alone, and a site's is that within a sphere whose radius is about 0.4 of its atom's shortest bond.", "A label such as Pu2 counts that element's sites, in the structure's order.", "The values with spin–orbit coupling rest on a further run, with no atom moved and the spins started along c. All the others leave it out. A small change in an actinide's spin doesn't show that the coupling matters little.", "The moments on plutonium are the spins alone, without the orbital moment, which opposes the spin and is usually as large or larger. The real moments on plutonium, and their order, may be quite different, or they may vanish.", "With a U, an order of the f orbitals can distort a crystal far more than it really does."], "caution": "Some of these results are doubtful; see the notes after them.", "structure": {"cell": {"a": 6.061, "c": 7.49}, "sites": [["Ba", "1a", 0, 0, 0], ["Ba", "1b", "1/3", "2/3", 0.3416], ["Ba", "1c", "2/3", "1/3", 0.6526], ["Sc", "1a", 0, 0, 0.5005], ["Pu", "1b", "1/3", "2/3", 0.8222], ["Pu", "1c", "2/3", "1/3", 0.1726], ["O", "3d", 0.1635, 0.8365, 0.6568], ["O", "3d", 0.5023, 0.4977, 0.0055], ["O", "3d", 0.8336, 0.1664, 0.3328]], "relaxed_in": "r²SCAN+U (U = 1 eV on Pu)", "starting_structure": "a calculated one from the Alexandria database"}, "values": {"magnetic_order": "ferrimagnetic", "kind_of_order_is_decided_in_this_method": false, "net_moment_μB_per_formula_unit": 1.0, "magnetisation_T": 0.049, "site_moments_μB": {"Pu2": -2.73, "Pu1": 3.5}, "with_spin_orbit": {"sizes_of_spin_moments_μB": {"Pu": {"from": 2.54, "to": 3.31}}, "net_spin_moment_μB_per_formula_unit": 0.99}, "without_it_on_the_same_k_points": {"sizes_of_spin_moments_μB": {"Pu": {"from": 2.73, "to": 3.5}}, "net_spin_moment_μB_per_formula_unit": 1.0}, "list_of_orders": [{"order": "spins opposed in 1/3 of the Pu1–Pu2 pairs at 4.37 Å and 1/3 at 5.99 Å", "energy_meV_per_magnetic_atom": -1.6}, {"order": "spins opposed in 1/3 of the Pu1–Pu2 pairs at 4.37 Å and 2/3 at 5.99 Å", "energy_meV_per_magnetic_atom": -1.3}, {"order": "spins opposed in 2/3 of the Pu1–Pu2 pairs at 4.37 Å and 1/3 at 5.99 Å", "energy_meV_per_magnetic_atom": -1.1}, {"order": "spins opposed in 2/3 of the Pu1–Pu2 pairs at 4.37 Å and 2/3 at 5.99 Å", "energy_meV_per_magnetic_atom": -1.0}, {"order": "the ground state's order (spins opposed in all of the Pu1–Pu2 pairs at 4.37 Å and all at 5.99 Å)", "energy_meV_per_magnetic_atom": -0.4}, {"order": "parallel spins", "energy_meV_per_magnetic_atom": 0}]}, "ground_state": {"method": "r²SCAN+U", "program": "dft", "energy_above_hull_meV_per_atom": 19}, "notes_on_the_results": {"notes": ["By their coarse meshes of k-points, the list's energies can be several meV off.", "The crystal's structure is within 0.1 Å of space group P-3m1.", "The crystal's relaxation began in space group P-3m1 with 15 atoms in the primitive cell, and didn't keep that symmetry.", "The magnetic order is undecided, since the lowest states are too close to rank with confidence. One of them has opposed spins and no net moment, and the values are for another. Spins are opposed in all of the Pu1–Pu2 pairs at 4.37 Å and in all at 5.99 Å. The pairs that O bridges at over 140° are Pu–O–Pu at 4.37 Å (178°), all opposed.", "This is the lowest state found from eight collinear starts. The list's distances and energies, per Pu, are from rougher runs with fewer k-points, on the structure relaxed from parallel spins. With the two compared states relaxed and with the full k-points, this state lies 1.6 meV per Pu below parallel spins. The order that is lowest in the list has no final run to set against this one, so the pattern of the opposed spins is in doubt. In the rougher runs, an opposed order at −0.4 meV per Pu has a gap in r²SCAN+U that is 0.10 eV narrower than parallel spins'. The list leaves out further states, from −0.3 up.", "The electrons with a U may settle in several states, and this is the lowest that a search found in this cell. The orbitals with a U have less symmetry than the starting structure, and the atoms were free to follow. A run that starts from free atoms' orbitals, with high parallel spins, ends instead in a metal. That lies 20 meV per atom above the lowest state that a search of the orbitals finds, with both on a starting guess that a learned potential had relaxed and DFT hadn't."]}}